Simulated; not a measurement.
{"reaction": "[Ru(NH₃)(H₂O)₅]²⁺ + NH₃ ⇌ [Ru(NH₃)₂(H₂O)₄]²⁺ + H₂O", "what": "Binding of NH₃, to give Ru(II) with 2 × ammonia, at a net charge of +2", "ligand": {"name": "ammonia", "as_a_neutral_molecule": "NH₃", "SMILES_without_its_movable_protons,_and_with_its_donors_numbered": "[NH3:1]"}, "about": "An equilibrium in water at 25 °C and infinite dilution, of the sort that decides what wet etches, cleans and polishes dissolve and keep in solution. A complex here has one central atom, and is given in its lowest form found, with whatever number of bound waters that has. Ions and ligands are crossed to fill series, so many of these species would really precipitate, polymerise or react further, or form too slowly to be seen, and none of that is considered.", "series": ["Binding of NH₃, to give M(II) with 2 × ammonia, at a net charge of +2", "Binding of L, with a charge of 0, to give Ru(II) with 2 × L, at a net charge of +2", "Binding of NH₃, to give Ru(II) with n × ammonia, at a net charge of +2"], "method": {"solvent": "There are two models of the water, both inside a continuum. The fuller one gives each solute 12 explicit outer waters, beyond any that are bound to its centre. The other has no outer waters. The continuum has no hydrogen bonds, and hydrates small or highly charged ions too weakly, so without outer waters a reaction that neutralises charge is often too favourable by many powers of ten.", "structures": "The learned potential OrbMol-v2, with a cheap continuum and corrections from DFT, searched the number of bound waters, the donors, the protons' places, the shape and the conformation. The lowest forms were then relaxed in B3LYP-D4 by PySCF, in C-PCM water with SMD's radii, with def2-SVP on H to F, def2-TZVP on heavier atoms (less the main groups' f functions), and diffuse functions on N, chalcogens and halogens. They were ranked by their free energy in ωB97M-V, the main method, less 8 kJ/mol for each bound water, which is our estimate of its gain from outer waters. The lowest was given outer waters, as were any close second and any likely form with one or two more bound waters, which may last only among outer ones. The lowest of those was then taken, by that method and the potential's vibrations, or by DFT's own where those were in doubt. It's used in every method. The model with no outer waters uses the form from which that cluster was begun, which needn't be its own lowest. Except under its clusters, a species is described below as it is with no outer waters.", "outer_waters": "The learned potential searched about 250 arrangements of the outer waters on that form, and B3LYP-D4 relaxed the whole of the likeliest cluster in which the solute keeps its protons and ligands. Its vibrations are from one-sided differences of DFT's forces, less the potential's estimate of their anharmonic error. A solute X has the chemical potential of X(H₂O)₁₂, less that of (H₂O)₁₂ at a twelfth of the liquid's concentration. One minimum so stands for the liquid's many arrangements. Bound waters may come off as it relaxes, which leaves more than 12 outer ones, and those further ones are subtracted at water's own chemical potential. The solute's conformation isn't searched again among the waters, so it may keep an inner hydrogen bond that they would really open. A free ligand, or an ion with only water's ligands, usually has the mean of two or three independent searches. Any CCSD(T) value with outer waters is ωB97M-V's, plus what CCSD(T) changes in the reaction without them, in which each proton is for this counted as H₃O⁺ less H₂O. There is none if a species has another form among the waters.", "free_energies": "All methods share the terms for nuclear motion: a rigid rotor with B3LYP-D4's unscaled harmonic vibrations, from differences of its forces, with Grimme's free-rotor entropy for modes under about 100 cm⁻¹. Small imaginary wavenumbers, which waters' nearly free turns often give, count as real. The terms include the spin's multiplicity and the symmetry number, which for a complex and its clusters is that of its donors on the nearest ideal polyhedron, halved if it's chiral and its ligand isn't. A linear complex has the whole molecule's, if that is larger. Other forms, conformers and orbital degeneracy aren't counted. Solutes are at 1 mol/L, and water is the pure liquid.", "energies": "Final energies are single points by PySCF, in the def2-TZVPD basis with density fitting, in SMD's continuum of water at 25 °C, with SMD18's radii for Br and I and at least 2 Å for each metal. Elements past Kr have def2's scalar-relativistic core potentials, and there is no other relativity, no spin–orbit coupling and no counterpoise correction. The second continuum is C-PCM, with 1.2 times the van der Waals radii (1.32 Å for H, and at least 2.4 Å for metals) and no surface tensions. The values in a vacuum are on the same structures. There most ions with two or more negative charges don't bind their last electrons, which only the basis holds in. CCSD(T) is a composite estimate of its basis limit in a vacuum, with ωB97M-V's solvation energy added: Hartree–Fock in quadruple zeta, MP2's correlation extrapolated from triple and quadruple zeta (both by PySCF), and Psi4's DLPNO-CCSD(T) less its local MP2 in triple zeta, with its normal cut-offs, but for a tight one on pairs and looser ones on triples. The bases are jun-cc-pV(n+d)Z for H, B to F and Al to Cl, cc-pwCVnZ for the d block, and aug-cc-pwCVnZ less its highest diffuse shell for the heavier p block, with core potentials from Cu on. The d block's outer cores and the heavier p block's d shells are correlated, and other cores are frozen. On 14 small reactions of ours, the local approximation was 0.014 eV (0.6% of their mean size) from canonical CCSD(T) on average, and at most 0.04 eV (3%), and bound every complex a little too weakly.", "water": "With outer waters, a water molecule's chemical potential is the step from (H₂O)₁₂ to (H₂O)₁₃, by the means of about 16 searches of each. Without them, it's that of one molecule in the continuum, at 55.34 mol/L.", "properties": "Charges, spins and Wiberg's bond orders are of ωB97M-V's orbitals in SMD, in intrinsic atomic orbitals that are built on the free atoms' Hartree–Fock orbitals. The frontier levels are that calculation's too, where the lowest empty one is often a diffuse state, and the dipole is about the centre of mass.", "tests": "Of 464 species that were searched again with twice the starts, 13 came out over 14 kJ/mol lower with outer waters, which is 2.5 powers of ten in a constant, and 13 as much higher. The largest fall was 25 kJ/mol. Of 925 searches of outer waters on ions that had several, 1 ended over 25 kJ/mol above their middle one, or the lower of two. Such a stray is left out, but wouldn't be noticed in a complex with a ligand, which nearly always has only one. In 189 reactions with no outer waters, ωB97M-V/def2-QZVPPD was 2.9 kJ/mol from the main method on average (4.2% of their free energies' mean size). In 189 reactions with no outer waters, ωB97M-V by Psi4 was 0.9 kJ/mol from the main method on average (1.3% of their free energies' mean size).", "runs": "The runs below include those on rival forms, whose warnings needn't apply to the forms that are used."}, "results": [{"model": "with 12 outer waters", "equation": "[Ru(NH₃)(H₂O)₅]²⁺ + NH₃ ⇌ [Ru(NH₃)₂(H₂O)₄]²⁺ + H₂O", "known_error": "Against 553 binding constants that were measured, or follow from measured constants, ωB97M-V's values with 12 outer waters were 2.5 powers of ten off on average (50% of their mean size), with a mean error of +1.8. The other methods' average misses were: PBE0-D3(BJ) 3.3, r²SCAN-D4 2.9, CCSD(T) 2.5 (on 131). Between like-charged cases that differ only in the ion or the ligand, the 2741 changes were off by 67% of their measured mean size, and 92% of the 1754 of a power of ten or more had the right sign. Within one oxidation state, the 2708 changes were off by 67% of their measured mean size, and 92% of the 1736 of a power of ten or more had the right sign. The check of ωB97M-V, whose marks were 2 powers of ten, 50% and 85%, was missed. For the 270 with a ligand that we class, like this one, as binding by one donor, the mean error was +0.3, with a standard deviation of 1.9. For the 78 with this case's charges, the mean error was +2.4, with a standard deviation of 1.8. For the 23 with this ligand, the mean error was +1.3, with a standard deviation of 1.1. Too few have this ion to give an error for those.", "scatter": "Independent searches of one solute's outer waters scatter by about 6 kJ/mol, which here is a standard deviation of about 1.5 in the value.", "log₁₀ K of binding": {"ωB97M-V": 8.6, "PBE0-D3(BJ)": 8.8, "r²SCAN-D4": 8.4, "CCSD(T)": 9.1}, "agreement": "The 4 methods agree in sign, and span 0.7, or 8% of ωB97M-V's value. They share the structures and the model of the water, whose errors aren't in that spread."}, {"model": "with no outer waters", "equation": "[Ru(NH₃)(H₂O)₅]²⁺ + NH₃ ⇌ [Ru(NH₃)₂(H₂O)₄]²⁺ + H₂O", "known_error": "Against 553 binding constants that were measured, or follow from measured constants, ωB97M-V's values with no outer waters were 9.3 powers of ten off on average (185% of their mean size), with a mean error of +9.3. The other methods' average misses were: PBE0-D3(BJ) 10.0, r²SCAN-D4 10.1, LC-ωPBE-D3(BJ) 10.4, CCSD(T) 9.1 (on 188). Between like-charged cases that differ only in the ion or the ligand, the 2741 changes were off by 121% of their measured mean size, and 93% of the 1754 of a power of ten or more had the right sign. Within one oxidation state, the 2708 changes were off by 120% of their measured mean size, and 93% of the 1736 of a power of ten or more had the right sign. The check of ωB97M-V, whose marks were 2 powers of ten, 50% and 85%, was missed. For the 270 with a ligand that we class, like this one, as binding by one donor, the mean error was +6.9, with a standard deviation of 5.1. For the 78 with this case's charges, the mean error was +4.3, with a standard deviation of 3.5. For the 23 with this ligand, the mean error was +3.0, with a standard deviation of 1.5. Too few have this ion to give an error for those.", "log₁₀ K of binding": {"ωB97M-V": 8.6, "PBE0-D3(BJ)": 10.0, "r²SCAN-D4": 9.5, "LC-ωPBE-D3(BJ)": 9.7, "CCSD(T)": 9.1}, "agreement": "The 5 methods agree in sign, and span 1.4, or 16% of ωB97M-V's value. They share the structures and the model of the water, whose errors aren't in that spread.", "in_another_continuum": {"ωB97M-V in C-PCM": 8.7}}], "free_energy's_parts_kJ_per_mol": {"ωB97M-V energy in a vacuum": -67.1, "ωB97M-V SMD solvation": 5.0, "B3LYP-D4 nuclear motion, with spin and symmetry": 13.0, "total with no outer waters": -49.0, "ωB97M-V change to the model with outer waters": 0.0, "total with 12 outer waters": -49.0}, "species": [{"species": "[Ru(NH₃)(H₂O)₅]²⁺", "spin": "singlet", "spins_tried": ["singlet"], "coordination_number": 6, "shape": "octahedral", "opposite_each_other": ["H₂O and H₂O", "H₂O and H₂O", "H₂O and NH₃"], "bonds_to_the_centre": [{"donor": "NH₃", "B3LYP-D4_lengths_Å": [2.099], "ωB97M-V_bond_orders": [0.44]}, {"donor": "H₂O", "B3LYP-D4_lengths_Å": [2.139, 2.142, 2.143, 2.145, 2.183], "ωB97M-V_bond_orders": [0.29, 0.29, 0.29, 0.29, 0.24]}], "ωB97M-V_charges_e": {"Ru": 0.9, "NH₃": 0.26, "H₂O, on average": 0.17}, "most_positive_proton": {"on": "O", "ωB97M-V_charge_e": 0.435, "B3LYP-D4_bond_length_Å": 0.972}, "ωB97M-V_levels_eV": {"highest filled": -8.259, "lowest empty": 0.355}, "ωB97M-V_dipole_D": 0.39, "ωB97M-V_SMD_solvation_energy_kJ_per_mol": -887.2, "CCSD_T1_diagnostic": 0.0133, "B3LYP-D4_zero_point_energy_kJ_per_mol": 433.3, "symmetry_number": 4, "searched": {"relaxations by the learned potential": 264, "constitutions ranked by DFT": 4, "forms that DFT began to relax": 5}, "its_clusters_with_outer_waters": [{"hydrogen_bonds_given_to_the_outer_waters": 11, "hydrogen_bonds_taken_from_them": 4, "ωB97M-V_charge_on_them_e": 0.51, "B3LYP-D4_bonds_to_the_centre_Å": {"NH₃": [2.101], "H₂O": [2.152, 2.154, 2.155, 2.166, 2.216]}, "ωB97M-V_chemical_potential_less_that_with_no_outer_waters_kJ_per_mol": -28.4}]}, {"species": "NH₃", "spin": "singlet", "most_positive_proton": {"on": "N", "ωB97M-V_charge_e": 0.304, "B3LYP-D4_bond_length_Å": 1.023}, "ωB97M-V_most_negative_donor's_charge_e": -0.91, "ωB97M-V_levels_eV": {"highest filled": -10.225, "lowest empty": 1.528}, "ωB97M-V_dipole_D": 2.06, "ωB97M-V_SMD_solvation_energy_kJ_per_mol": -13.8, "CCSD_T1_diagnostic": 0.0081, "B3LYP-D4_zero_point_energy_kJ_per_mol": 88.7, "symmetry_number": 3, "searched": {"relaxations by the learned potential": 88, "constitutions ranked by DFT": 1, "forms that DFT began to relax": 1}, "its_clusters_with_outer_waters": [{"hydrogen_bonds_given_to_the_outer_waters": 0, "hydrogen_bonds_taken_from_them": 1, "ωB97M-V_charge_on_them_e": -0.11, "ωB97M-V_chemical_potential_less_that_with_no_outer_waters_kJ_per_mol": 13.4}, {"hydrogen_bonds_given_to_the_outer_waters": 0, "hydrogen_bonds_taken_from_them": 1, "ωB97M-V_charge_on_them_e": -0.12, "ωB97M-V_chemical_potential_less_that_with_no_outer_waters_kJ_per_mol": 7.4}, {"hydrogen_bonds_given_to_the_outer_waters": 1, "hydrogen_bonds_taken_from_them": 1, "ωB97M-V_charge_on_them_e": -0.1, "ωB97M-V_chemical_potential_less_that_with_no_outer_waters_kJ_per_mol": 12.0}]}, {"species": "[Ru(NH₃)₂(H₂O)₄]²⁺", "spin": "singlet", "spins_tried": ["singlet"], "coordination_number": 6, "shape": "octahedral", "opposite_each_other": ["H₂O and H₂O", "H₂O and NH₃", "H₂O and NH₃"], "bonds_to_the_centre": [{"donor": "NH₃", "B3LYP-D4_lengths_Å": [2.102, 2.102], "ωB97M-V_bond_orders": [0.44, 0.43]}, {"donor": "H₂O", "B3LYP-D4_lengths_Å": [2.145, 2.151, 2.189, 2.191], "ωB97M-V_bond_orders": [0.29, 0.28, 0.24, 0.24]}], "ωB97M-V_charges_e": {"Ru": 0.85, "NH₃, on average": 0.26, "H₂O, on average": 0.16}, "most_positive_proton": {"on": "O", "ωB97M-V_charge_e": 0.434, "B3LYP-D4_bond_length_Å": 0.971}, "ωB97M-V_levels_eV": {"highest filled": -8.056, "lowest empty": 0.394}, "ωB97M-V_dipole_D": 2.85, "ωB97M-V_SMD_solvation_energy_kJ_per_mol": -865.2, "CCSD_T1_diagnostic": 0.0137, "B3LYP-D4_zero_point_energy_kJ_per_mol": 469.4, "symmetry_number": 2, "searched": {"relaxations by the learned potential": 352, "constitutions ranked by DFT": 6, "forms that DFT began to relax": 8}, "B3LYP-D4_harmonic_wavenumbers_cm⁻¹": "32 75 80 115 120 123 128 131 151 160 163 168 187 188 194 344 348 373 380 448 453 505 510 554 561 628 638 674 701 714 716 730 736 1280 1287 1590 1594 1595 1596 1596 1597 1598 1606 3424 3426 3521 3524 3524 3525 3731 3734 3739 3741 3800 3805 3809 3812", "B3LYP-D4_atoms_Å": "Ru 0.000 0.000 0.000; N 1.990 0.660 0.153; H 2.659 -0.072 -0.105; H 2.251 0.957 1.099; H 2.196 1.457 -0.457; N -0.699 1.949 0.364; H -0.243 2.655 -0.222; H -1.705 2.053 0.193; H -0.550 2.249 1.333; O 0.048 0.429 -2.107; O -2.063 -0.722 -0.122; O 0.751 -2.021 -0.390; O -0.025 -0.466 2.094; H 0.796 -2.574 0.407; H -2.151 -1.576 -0.575; H 0.309 0.242 2.671; H -0.834 0.444 -2.516; H 0.210 -2.529 -1.016; H 0.553 -0.219 -2.625; H -0.915 -0.663 2.430; H -2.676 -0.128 -0.587", "its_clusters_with_outer_waters": [{"hydrogen_bonds_given_to_the_outer_waters": 11, "hydrogen_bonds_taken_from_them": 3, "ωB97M-V_charge_on_them_e": 0.46, "B3LYP-D4_bonds_to_the_centre_Å": {"NH₃": [2.108, 2.108], "H₂O": [2.147, 2.157, 2.205, 2.213]}, "ωB97M-V_chemical_potential_less_that_with_no_outer_waters_kJ_per_mol": -26.5}], "the_first_cluster's_B3LYP-D4_atoms_Å": "Ru 0.000 0.000 0.000; N 1.977 0.730 -0.034; H 2.678 -0.004 -0.171; H 2.247 1.224 0.821; H 2.118 1.395 -0.799; N -0.666 1.990 0.205; H -0.240 2.614 -0.486; H -1.679 2.084 0.082; H -0.436 2.381 1.125; O -0.036 0.314 -2.123; O -2.081 -0.750 0.054; O 0.702 -2.082 -0.185; O 0.124 -0.233 2.141; H 0.485 -2.637 0.611; H -2.269 -1.399 -0.670; H 0.172 0.650 2.595; H -0.930 0.280 -2.537; H 0.327 -2.566 -0.958; H 0.546 -0.300 -2.636; H -0.650 -0.718 2.508; H -2.708 -0.005 -0.123; O 0.026 -3.587 1.960; H -0.745 -3.067 2.286; H 0.701 -3.494 2.650; O -2.598 -2.320 -2.104; H -1.742 -2.759 -2.341; H -3.279 -3.008 -2.120; O -0.113 -3.244 -2.542; H 0.526 -2.660 -3.028; H 0.139 -4.158 -2.741; O -2.030 -1.838 2.512; H -2.275 -1.486 1.619; H -2.826 -1.806 3.063; O 3.228 1.551 2.942; H 3.144 0.565 2.929; H 3.814 1.753 3.687; O -3.575 1.358 -0.794; H -4.540 1.327 -0.714; H -3.375 1.074 -1.716; O 2.665 -1.136 2.679; H 1.712 -0.943 2.513; H 2.681 -1.641 3.505; O -2.605 0.206 -3.093; H -2.737 -0.753 -2.897; H -2.811 0.327 -4.032; O 0.584 2.224 3.108; H 1.565 2.083 3.133; H 0.331 2.444 4.017; O 2.692 -0.852 -5.860; H 3.157 -0.002 -5.906; H 3.343 -1.501 -6.173; O 3.245 -1.910 -1.174; H 2.402 -2.106 -0.698; H 3.767 -2.725 -1.130; O 1.651 -1.406 -3.376; H 2.070 -1.213 -4.248; H 2.373 -1.571 -2.726"}], "run_times": ["a search by a learned potential (OrbMol-v2, with a cheap continuum), with single points by B3LYP-D4 in C-PCM water in PySCF, 4 runs (3 to 23 atoms): 18 to 169 s each on 8 vCPUs (AMD EPYC, Intel Xeon).", "relaxation of the likeliest forms by B3LYP-D4 in C-PCM water, in PySCF, 2 runs (20 to 21 atoms): 365 to 575 s each on 8 vCPUs (AMD EPYC).", "a search by a learned potential (OrbMol-v2, with a cheap continuum), with single points and forces by B3LYP-D4 in C-PCM water in PySCF, 2 runs (20 to 21 atoms): 191 to 324 s each on 8 vCPUs (AMD EPYC).", "relaxation of the likeliest forms by B3LYP-D4 in C-PCM water, in PySCF, 2 runs (3 to 4 atoms): 17 to 23 s each on 4 vCPUs (AMD EPYC).", "vibrations by B3LYP-D4 in C-PCM water, in PySCF, 2 runs (3 to 4 atoms): 5 to 7 s each on 4 vCPUs (AMD EPYC).", "def2-TZVPD single points in PySCF, in four functionals in SMD water, and in ωB97M-V also in C-PCM and a vacuum, 10 runs (3 to 21 atoms): 11 to 460 s each on 4 vCPUs (AMD EPYC, Intel Xeon).", "vibrations by B3LYP-D4 in C-PCM water, in PySCF, 2 runs (20 to 21 atoms): 355 to 414 s each on 16 vCPUs (AMD EPYC).", "a search of outer waters by a learned potential (OrbMol-v2, with a cheap continuum), 5 runs (40 to 57 atoms): 514 to 1,045 s each on 32 vCPUs (AMD EPYC).", "relaxation with outer waters by B3LYP-D4 in C-PCM water, in PySCF, 5 runs (40 to 57 atoms): 252 to 1,156 s each on 16 vCPUs (AMD EPYC).", "vibrations with outer waters by B3LYP-D4 in C-PCM water, in PySCF, 7 runs (40 to 57 atoms): 763 to 2,285 s each on 32 vCPUs (AMD EPYC).", "def2-TZVPD single points in PySCF, in three functionals in SMD water, 2 runs (56 to 57 atoms): 1,151 to 1,319 s each on 16 vCPUs (AMD EPYC).", "def2-TZVPD single points in PySCF, in three functionals in SMD water, 3 runs (40 atoms): 663 to 699 s each on 8 vCPUs (AMD EPYC)."]}